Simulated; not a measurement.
{"formula": "SmSF", "space_group": "P4/nmm", "property": "effective masses", "method": {"name": "r²SCAN without spin–orbit coupling or phonons, as the bare bands' conductivity masses, averaged over each edge's carriers at 300 K", "program": "Our DFT code and BoltzTraP2 26.3.1", "known_error": "We have no test with 4f electrons in the core, and in our tests against HSE06 with spin–orbit coupling, r²SCAN's mean masses were 8% off for the electrons of 12 semiconductors and 13% off for the holes of nine, which were mostly too light."}, "notes": ["A carrier's mass is the harmonic mean over directions.", "The distance to the next band is the least at one k-point, among the states within 0.1 eV of the edge.", "Real 4f levels, which are left out, can lie within the gap, and then take the place of a band edge.", "Spin–orbit coupling splits a degenerate valence top, and can make the holes' density-of-states mass lighter.", "The remaining notes are on the crystal's structure and ground state.", "Sm is calculated as trivalent, with its 4f electrons held in the core, so their moment and levels are left out. Its PAW file is pslibrary's, regenerated with an added f projector that was set by agreement with VASP.", "The gap in r²SCAN is typically 20 to 30% too narrow, by our tests."], "structure": {"origin_choice": 2, "cell": {"a": 3.875, "c": 6.878}, "sites": [["Sm", "2c", 0.25, 0.25, 0.2274], ["S", "2c", 0.25, 0.25, 0.6473], ["F", "2a", 0.75, 0.25, 0]], "relaxed_in": "r²SCAN", "starting_structure": "a measured one from the Crystallography Open Database"}, "values": {"electron_mass_mₑ": 0.4, "electron_masses_by_direction_mₑ": {"in the ab plane": 0.31, "along c": 0.93}, "electron_density_of_states_mass_mₑ": 0.44, "effective_density_of_conduction_states_at_300_K_per_cm3": 7.3e+18, "conduction_bottom_at": "Γ", "distance_to_the_next_conduction_band_eV": 1.69, "hole_mass_mₑ": 0.64, "hole_masses_by_direction_mₑ": {"in the ab plane": 0.44, "along c": 6.8}, "hole_density_of_states_mass_mₑ": 1.8, "effective_density_of_valence_states_at_300_K_per_cm3": 6.3e+19, "valence_top_at": "Γ", "distance_to_the_next_valence_band_eV": 0.0}, "ground_state": {"method": "r²SCAN", "program": "our DFT code", "energy_above_hull_meV_per_atom": 0, "magnetic_order_without_4f_moments": "none"}, "notes_on_the_results": {"notes": ["Two bands meet at the valence top."]}, "run_times": {"this_property": ["Our DFT code, r²SCAN single point with band energies, 7 runs (6 atoms, 100 k-points): from 5 s (bands at 1 k-point) to 11 s (bands at 249 k-points) on 4 vCPUs (AMD EPYC), summing to 59 s.", "BoltzTraP2, band interpolation and Boltzmann transport (6 atoms, 4 bands, 647 irreducible k-points): 31 s on 4 vCPUs (AMD EPYC).", "Together these used 6.0 vCPU-minutes."]}}